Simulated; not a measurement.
{"formula": "La2O3", "space_group": "Ia-3", "property": "relaxed structure and ground state", "method": {"name": "RPBE", "program": "dft", "in_general": "The crystal is relaxed with density functional theory in a plane-wave PAW code, using RPBE, a GGA functional, with spin. DFT starts from a learned potential's guess (PET-MAD or PET-OMat) where that lies near the starting structure, and from the starting structure too where the guess goes far. A few collinear magnetic orders are tried wherever a moment survives, and the relaxation keeps the starting symmetry unless such an order lowers it. All this is at 0 K, for perfectly ordered crystals, without zero-point energy, spin–orbit coupling, a Hubbard U or long-range dispersion forces."}, "values": {"volume_Å3_per_atom": 19.01, "density_g_per_cm3": 5.69, "formation_energy_eV_per_atom": -3.283, "band_gap_eV": 3.71, "least_direct_gap_eV": 3.86, "magnetic_order": "none"}, "structure": {"cell": {"a": 11.5}, "sites": [["La", "8a", 0, 0, 0], ["La", "24d", 0.2795, 0, 0.25], ["O", "48e", 0.1016, 0.1393, 0.6288]], "relaxed_in": "RPBE", "starting_structure": "a calculated one from the Materials Project", "before_relaxation": {"space_group": "Ia-3", "cell": {"a": 11.36}, "sites": [["La", "8a", 0, 0, 0], ["La", "24d", 0.2785, 0, 0.25], ["O", "48e", 0.1021, 0.1395, 0.6283]]}}, "measured": ["Measured at an unlisted temperature: a = 11.420 Å (Bommer, Zeitschrift für anorganische und allgemeine Chemie 241, 273, 1939; COD 1537842). Cells that old were often given in kX units, and so may be 0.2% too short. The relaxed volume is 2.1% larger. Only the cell is compared, since that entry's coordinates are uncertain."], "notes_on_the_results": {"notes": ["Relaxed La₂O₃: space group Ia-3, 40 atoms in the primitive cell, 19.01 Å³ per atom, 5.69 g/cm³", "Neighbours: La1 has 6 O at 2.47 Å [LaO₆ octahedron, angles 78 to 102°]. La2 has 6 O (4 at 2.45 and 2 at 2.53 Å). O has 4 La (2 at 2.45, 1 at 2.47 and 1 at 2.53 Å). The shortest La–La distance is 3.83 Å.", "Formation energy: −3.283 eV per atom, from double hcp La (space group P6_3/mmc) and O₂ molecules.", "Magnetism: no moments survive from a start with parallel spins.", "Band gap (RPBE): 3.71 eV, indirect, from H to Γ. The least direct gap is 3.86 eV, at Γ."]}, "run_times": {"this_calculation": ["The learned potential PET-MAD, first guess at the structure, which DFT may not use (40 atoms): 15 s on 4 vCPUs (AMD EPYC).", "RPBE single point, 2 runs (40 atoms): 48 s (4×4×4 k-mesh) and 61 s (3×3×3 k-mesh, spin-polarised) on 4 vCPUs (Intel Xeon).", "RPBE relaxation (40 atoms, 3×3×3 k-mesh, 6 steps): 12 s on 16 vCPUs (Intel Xeon).", "RPBE single point with band energies, 3 runs (40 atoms, 3×3×3 k-mesh): from 20 s (bands at 19 k-points) to 27 s (bands at 14 k-points) on 16 vCPUs (Intel Xeon), summing to 69 s.", "Together these used 30 vCPU-minutes."]}}